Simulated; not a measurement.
{"formula": "In2Ti2O7", "space_group": "C2/m", "property": "point defect", "of": {"defect": "interstitial H"}, "method": {"name": "HSE06 supercell at one k-point, with the atoms held where r²SCAN left them after a search in PBEsol, and corrected for its size", "program": "VASP 6.6.1, with our DFT code for the band gap and the permittivities, and pydefect 0.10.1 for the correction"}, "notes": ["Charges from +1 to −1 were calculated, in a supercell of 66 atoms whose images lie 10.4 Å apart. There, at one mean-value k-point, away from Γ, VASP relaxed eleven defect structures with PBEsol, and then, with r²SCAN, the best at each charge that the defect held. A relaxation stops, often at its first step in the second functional, once it is predicted to gain under 4 meV more in the first or 8 meV in the second, and that gain is counted. One that runs out of steps may have up to 50 meV left. The size correction (after Kumagai and Oba) uses a static permittivity of 10.6 to 18.1 by axis.", "Only its likeliest places were calculated, so a lower one may have been missed. Only the nearest neighbours are listed, so longer bonds may be left out.", "The remaining notes are on the crystal's structure and ground state.", "In a wide-gap oxide of Ti, V, Nb, Ta, Mo or W, the gap in r²SCAN is typically 0 to 15% below the measured edge of absorption, by our tests."], "caution": "Some of these results are doubtful; see the notes after them.", "values": {"host_band_gap_eV": 4.86, "stable_charges": [1, 0, -1], "transition_levels": [{"charges": "+1/0", "above_valence_band_eV": 4.26, "below_conduction_band_eV": 0.61}, {"charges": "0/-1", "above_valence_band_eV": 4.58, "below_conduction_band_eV": 0.28}]}, "structure": {"cell": {"a": 6.493, "b": 9.064, "c": 5.208, "beta": 100.72}, "sites": [["In", "4g", 0, 0.3117, 0], ["Ti", "4i", 0.2501, 0, 0.3994], ["O", "2c", 0, 0, 0.5], ["O", "4i", 0.429, 0, 0.7271], ["O", "8j", 0.2322, 0.1699, 0.2062]], "relaxed_in": "r²SCAN", "starting_structure": "a calculated one, made by putting other elements into a structure from the Materials Project or the Crystallography Open Database and relaxing it with the learned potential PET-OMat"}, "ground_state": {"method": "r²SCAN", "program": "our DFT code", "energy_above_hull_meV_per_atom": 33, "magnetic_order": "none"}, "notes_on_the_results": {"notes": ["VASP then ran HSE06 on three of the defect's structures and on the perfect cell, with the atoms held. Those are the states that were stable in r²SCAN or might become so, and the hybrid hasn't tested any other charge. The valence-band top is the perfect cell's highest level, moved by r²SCAN's step from its k-point to the true top, and the gap of 4.9 eV is HSE06's by our DFT code.", "As the Fermi level rises through the gap, the defect's charge goes from +1 to 0, then −1. (+1/0) lies 4.26 eV above the valence-band top and 0.61 eV below the conduction-band bottom. (0/−1) lies 4.58 eV above the valence-band top and 0.28 eV below the conduction-band bottom.", "Counting from the valence-band top, the study from r²SCAN's energies, in the same gap, has (+1/0) at 3.97 eV; (0/−1) unsettled at 4.49 eV. That study's energy at a charge of 0 isn't plain r²SCAN's, whose self-interaction tends to spread a carrier. The trapped electron's energy is taken from its orbital, as calculated in the same structure without that carrier.", "At a charge of +1, it has 1 O at 1.02 Å. At a charge of 0, with one unpaired electron and 79% of the atoms' spin on one Ti, it has 1 O at 1.00 Å. At a charge of −1, it has 1 Ti at 1.84 Å.", "With self-interaction taken out, the study in r²SCAN traps an electron 0.89 eV from the conduction-band bottom, at a charge of 0. Methods can differ by half an eV or more on such a carrier, even on one structure.", "In the study in r²SCAN, the last electron at a charge of −1 is bound hardly more deeply, if at all, than one that traps itself in the perfect crystal, which gains 0.29 eV with its self-interaction avoided. So it may belong or pass to the host, and that charge may not be stable. In such a compound of Ti, HSE06's gap may be too wide as well as too narrow, and the levels' depths err with it."], "on_the_method": {"known_error": "This sort of defect wasn't checked systematically, but donors' levels deeper than 0.1 eV were 0.3 eV from measured ones on average, and anion vacancies' 0.5 eV."}}, "run_times": {"this_property": ["Our DFT code, r²SCAN single point (11 atoms, 64 k-points): 7 s on 4 vCPUs (AMD EPYC).", "Our DFT code, HSE06 single point with band energies (11 atoms, 36 k-points, bands at 5 k-points): 35 s on 16 vCPUs (AMD EPYC).", "Our DFT code, r²SCAN single point with band energies (11 atoms, 144 k-points, bands at 4 k-points): 9 s on 4 vCPUs (AMD EPYC).", "Our DFT code, r²SCAN DFPT Γ-point phonons, permittivity and Born charges with their ground state (11 atoms, 64 k-points, further k-points of its own for the field's response): 20 s on 16 vCPUs (AMD EPYC).", "pydefect, finite-size charge corrections, 21 runs: 2 to 3 s each on 4 vCPUs, summing to 44 s.", "Its runs, timed or not, include those on the perfect crystal, and the semilocal search for the defect's structures."]}}